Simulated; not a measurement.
{"material": "amorphous SiO₂/largely crystalline HfO₂ with an oxide layer of 75% Ti and 25% Nb", "family": "dipole layers between amorphous silica and largely crystalline hafnia", "design": {"dopant": "Ti", "codopant": "Nb", "share": 25}, "added_cations_1e14_per_cm2": {"Nb": 1.81, "Ti": 5.44}, "method": "Learned potentials made this structure. NEP89 quenched the two films, and PET-MAD relaxed them, and then, with every mass set to 25 u, melted the middle of the stack at 5000 K, held it at 3200 K for 4.5 ps, cooled it to 1400 K in 9 ps and then to 100 K, and relaxed it. r²SCAN at 500 eV (PAW, Γ point, dipole correction) then relaxed it for up to 12 steps, towards 0.12 eV/Å. Atoms tagged 0 stayed where the potentials put them, and those tagged 2 moved as one body. The undoped stacks' and crystalline oxides' values were calculated beforehand in the DFT code, with the same PAW files. A threshold shift is the vacuum step of a blank, which is the same stack with a layer of HfO₂, less this stack's.", "check_against_measurements": "This method missed its check: for six elements, differences between mean shifts were 0.32 V off, where 0.25 was allowed and predicting no change gives 0.44. That supports a large change's direction, and not its size. The other quantities are unchecked. No measured shift was compared for Nb. Measured with Ti alone, in other stacks: about +0.25 V for 1 nm of its oxide (Maeng et al., Applied Physics Letters 96, 082905, 2010).", "limits": "There is no silicon channel, gate metal or fixed charge, and the layer was put at the interface by hand. The potentials have no explicit long-range electrostatics. PET-MAD's energies favour large dipoles more than r²SCAN's do, so it probably exaggerates differences between layers. The slab's free faces can set its gap. The melt's height is fixed by an assumed volume for each oxide, which the added thickness mostly repeats.", "note": "This is one small glass. Its step scatters from glass to glass by 0.6 to 1.2 V, depending on the layer, so only the mean of many is a prediction. A state's shares are as the DFT code divides it among the atoms, and another division would give other shares.", "zero_of_the_shifts": "The blank only adds HfO₂ to HfO₂, which should shift nothing, yet its vacuum step lies 0.26 ± 0.05 V from that of the stack with no layer, for an unknown cause. So the zero of these shifts is unsure by about that much, and those from the blank were mostly more negative than the measured ones. This layer's mean shift is negative from the blank and positive from the stack with no layer, so the calculation doesn't show which way it moves a threshold.", "threshold_shift_of_all_cells_V": {"mean": -0.107, "standard_error": 0.066, "cells": 125, "mean_from_the_stack_with_no_layer": 0.155}, "r2SCAN": {"vacuum_step_hafnia_less_silica_eV": -1.037, "slab_gap_eV": 2.967, "highest_filled_state_shares": {"Si": 0.0, "O": 0.95, "Hf": 0.05, "Ti": 0.0, "Nb": 0.0}, "lowest_empty_state_shares": {"Si": 0.0, "O": 0.21, "Hf": 0.02, "Ti": 0.72, "Nb": 0.05}, "threshold_shift_V": 0.075, "largest_force_left_eV_per_angstrom": 0.118, "dopants": {"Nb": {"effective_coordination_number": 4.14, "oxygen_bond_angstrom": 1.877, "share_of_its_oxygens_on_Si": 0.22, "share_of_its_oxygens_on_Hf": 0.56}, "Ti": {"effective_coordination_number": 4.46, "oxygen_bond_angstrom": 1.876, "share_of_its_oxygens_on_Si": 0.3, "share_of_its_oxygens_on_Hf": 0.57}}, "Si_O_Si_bridges": 41, "oxygens_on_one_Si": 14, "O_O_bonds": 0}, "structure_from_the_learned_potentials": {"cell_angstrom": [10.5, 10.5, 29.0], "elements": "Si O Si O O Si Si O Si O O O O Si O Si O O O O Si O Si O O Si Si Si O O O O Si O O Si O O O Si O O O Si O Si O O O O O O O Si Si O O O O O O O Si Si Si O Si O O Si O O Hf Hf Hf Hf Hf O O O Hf Hf O Hf Hf O O O O O O Hf O O O O O O Hf Hf O Hf O O O O O O Hf O O O Hf O Hf O Hf Hf O O O O O Hf O Hf O O O O O Hf Hf O Hf Hf O O O O O O O O O O Ti Ti Ti Ti Ti Nb O O Ti O Nb O O O O O O O O O O O O", "tags": "1111001010010000000001011110000101010010101000101011001100011111111100112221222221112211211212121111121211121212221211212212121212211221211121221111111111111111111111111", "positions_angstrom": [[7.548, 4.914, 8.994], [5.91, 3.566, 12.708], [3.15, 0.851, 15.322], [3.724, 7.769, 12.005], [0.617, 8.298, 5.691], [5.634, 7.336, 8.371], [6.654, 4.661, 11.822], [6.863, 6.361, 8.821], [0.88, 9.956, 11.523], [8.092, 10.269, 7.767], [0.619, 5.64, 5.826], [5.055, 7.841, 9.798], [3.835, 1.949, 5.2], [0.667, 4.243, 6.656], [4.625, 6.351, 7.545], [8.202, 0.136, 6.172], [4.425, 3.103, 7.442], [7.179, 9.641, 5.36], [0.771, 4.534, 8.255], [8.822, 2.155, 8.401], [4.677, 1.736, 8.28], [6.817, 4.189, 10.256], [8.435, 2.931, 7.034], [1.079, 9.083, 10.17], [8.164, 4.873, 12.51], [1.543, 4.426, 11.579], [3.21, 1.707, 11.132], [1.352, 7.004, 6.286], [7.817, 1.752, 6.049], [5.42, 7.312, 5.199], [9.778, 3.491, 6.334], [9.981, 7.319, 9.261], [3.579, 0.453, 5.843], [8.516, 2.392, 11.99], [2.006, 3.444, 6.224], [5.24, 7.532, 11.387], [9.753, 10.49, 5.692], [1.272, 7.04, 7.92], [5.825, 6.068, 11.76], [5.799, 8.831, 5.765], [6.2, 8.605, 12.126], [2.869, 7.014, 5.738], [4.42, 1.336, 12.116], [7.788, 0.97, 8.815], [6.238, 1.427, 8.604], [0.658, 9.84, 6.188], [9.101, 5.021, 9.426], [2.009, 0.063, 5.634], [0.089, 3.797, 11.817], [0.725, 9.852, 7.797], [7.942, 0.434, 10.302], [2.043, 0.572, 11.46], [3.978, 0.544, 7.421], [3.627, 3.347, 6.046], [10.144, 8.469, 13.878], [9.971, 0.195, 11.805], [5.976, 8.555, 7.358], [4.214, 4.76, 5.447], [7.401, 4.099, 7.557], [2.124, 5.085, 12.949], [0.891, 8.819, 12.778], [3.798, 1.691, 9.63], [9.249, 3.656, 12.654], [0.081, 5.698, 9.257], [8.472, 0.807, 11.769], [2.544, 3.203, 11.228], [0.605, 8.423, 8.777], [2.209, 7.293, 14.762], [4.566, 9.791, 5.282], [4.319, 6.324, 5.942], [4.282, 7.974, 16.826], [1.178, 5.594, 10.484], [6.885, 4.496, 22.269], [9.473, 2.743, 23.368], [4.222, 9.745, 23.361], [2.641, 4.364, 18.646], [9.475, 9.742, 23.365], [8.326, 0.996, 23.793], [5.476, 6.244, 21.785], [2.754, 6.245, 21.98], [1.639, 4.496, 22.272], [5.364, 6.091, 19.675], [4.165, 7.773, 19.912], [10.36, 2.79, 19.735], [9.472, 6.241, 23.367], [5.516, 4.498, 23.744], [6.432, 6.71, 17.999], [8.947, 4.406, 16.443], [0.266, 7.998, 23.734], [6.281, 9.565, 17.902], [4.128, 4.459, 19.997], [1.639, 7.996, 22.264], [9.16, 6.86, 17.576], [8.324, 4.496, 23.796], [4.027, 0.162, 16.542], [0.265, 4.491, 23.742], [9.44, 4.533, 19.478], [9.124, 9.734, 17.778], [2.768, 7.879, 18.524], [2.454, 1.019, 18.21], [1.4, 4.465, 20.192], [6.888, 7.99, 22.266], [7.11, 2.593, 18.166], [2.752, 2.748, 21.984], [6.083, 0.984, 20.112], [5.991, 10.435, 14.796], [1.122, 9.812, 17.918], [0.227, 2.738, 21.786], [5.595, 2.904, 19.546], [8.006, 6.242, 21.974], [6.685, 8.091, 20.128], [5.473, 2.754, 21.784], [6.889, 0.996, 22.266], [2.752, 9.746, 21.972], [10.426, 9.838, 19.678], [5.515, 0.997, 23.733], [8.49, 6.534, 15.77], [5.289, 9.657, 19.734], [8.326, 7.988, 23.793], [9.318, 8.056, 19.825], [8.001, 2.747, 21.979], [3.075, 7.999, 23.791], [9.41, 1.049, 19.758], [4.222, 2.747, 23.37], [1.398, 8.093, 20.074], [1.636, 0.995, 22.266], [6.755, 2.581, 15.242], [3.075, 0.994, 23.792], [3.497, 9.932, 18.942], [0.224, 9.747, 21.78], [5.516, 7.996, 23.737], [7.845, 8.198, 18.388], [5.645, 1.814, 13.604], [3.075, 4.499, 23.801], [4.224, 6.246, 23.37], [10.406, 6.255, 19.582], [5.475, 9.741, 21.777], [3.816, 6.028, 18.107], [5.441, 4.331, 17.474], [6.662, 4.543, 20.169], [0.231, 6.241, 21.787], [3.78, 2.463, 18.543], [0.266, 0.99, 23.74], [7.998, 9.743, 21.984], [3.957, 2.068, 14.696], [7.332, 0.432, 12.877], [5.146, 6.062, 16.607], [10.331, 10.459, 16.614], [10.327, 3.295, 15.881], [2.337, 5.416, 14.709], [5.393, 9.36, 16.268], [7.08, 3.635, 16.649], [1.471, 0.962, 20.056], [4.015, 5.39, 15.291], [6.937, 9.166, 13.694], [10.379, 9.519, 15.103], [3.246, 8.413, 13.722], [9.767, 3.37, 14.172], [7.296, 8.204, 15.622], [9.991, 6.968, 14.497], [4.918, 8.269, 14.411], [2.872, 10.193, 14.195], [6.744, 5.484, 15.654], [1.778, 1.172, 16.151], [1.148, 2.843, 18.156], [1.379, 4.349, 15.827], [1.422, 6.212, 18.274], [8.676, 8.74, 13.252], [9.708, 1.667, 16.435]]}, "structure_after_r2SCAN": {"cell_angstrom": [10.5, 10.5, 29.0], "elements": "Si O Si O O Si Si O Si O O O O Si O Si O O O O Si O Si O O Si Si Si O O O O Si O O Si O O O Si O O O Si O Si O O O O O O O Si Si O O O O O O O Si Si Si O Si O O Si O O Hf Hf Hf Hf Hf O O O Hf Hf O Hf Hf O O O O O O Hf O O O O O O Hf Hf O Hf O O O O O O Hf O O O Hf O Hf O Hf Hf O O O O O Hf O Hf O O O O O Hf Hf O Hf Hf O O O O O O O O O O Ti Ti Ti Ti Ti Nb O O Ti O Nb O O O O O O O O O O O O", "tags": "1111001010010000000001011110000101010010101000101011001100011111111100112221222221112211211212121111121211121212221211212212121212211221211121221111111111111111111111111", "positions_angstrom": [[7.551, 4.92, 8.983], [5.896, 3.696, 12.672], [3.082, 1.107, 15.249], [3.729, 7.941, 11.984], [0.617, 8.298, 5.691], [5.634, 7.336, 8.371], [6.623, 4.777, 11.761], [6.863, 6.361, 8.821], [0.873, 10.046, 11.486], [8.092, 10.269, 7.767], [0.619, 5.64, 5.826], [5.07, 7.91, 9.775], [3.835, 1.949, 5.2], [0.667, 4.243, 6.656], [4.625, 6.351, 7.545], [8.202, 0.136, 6.172], [4.425, 3.103, 7.442], [7.179, 9.641, 5.36], [0.771, 4.534, 8.255], [8.822, 2.155, 8.401], [4.677, 1.736, 8.28], [6.77, 4.225, 10.225], [8.435, 2.931, 7.034], [1.023, 9.12, 10.167], [8.143, 4.997, 12.402], [1.586, 4.511, 11.541], [3.22, 1.76, 11.114], [1.352, 7.004, 6.286], [7.817, 1.752, 6.049], [5.42, 7.312, 5.199], [9.778, 3.491, 6.334], [9.961, 7.332, 9.229], [3.579, 0.453, 5.843], [8.536, 2.526, 11.794], [2.006, 3.444, 6.224], [5.239, 7.656, 11.375], [9.753, 10.49, 5.692], [1.272, 7.04, 7.92], [5.788, 6.174, 11.72], [5.799, 8.831, 5.765], [6.213, 8.716, 12.119], [2.869, 7.014, 5.738], [4.43, 1.397, 12.097], [7.788, 0.97, 8.815], [6.238, 1.427, 8.604], [0.658, 9.84, 6.188], [9.104, 5.027, 9.419], [2.009, 0.063, 5.634], [0.126, 3.939, 11.848], [0.725, 9.852, 7.797], [7.952, 0.426, 10.298], [2.075, 0.609, 11.413], [3.978, 0.544, 7.421], [3.627, 3.347, 6.046], [10.137, 8.65, 13.849], [10.009, 0.356, 11.78], [5.976, 8.555, 7.358], [4.214, 4.76, 5.447], [7.401, 4.099, 7.557], [2.239, 5.218, 12.851], [0.895, 8.951, 12.762], [3.804, 1.724, 9.619], [9.215, 3.773, 12.549], [0.08, 5.716, 9.234], [8.493, 0.926, 11.724], [2.538, 3.248, 11.2], [0.593, 8.435, 8.773], [2.169, 7.464, 14.666], [4.566, 9.791, 5.282], [4.319, 6.324, 5.942], [4.186, 8.336, 16.782], [1.211, 5.655, 10.43], [6.865, 4.907, 22.211], [9.453, 3.154, 23.31], [4.202, 10.156, 23.302], [2.641, 4.745, 18.617], [9.455, 10.154, 23.307], [8.306, 1.408, 23.735], [5.456, 6.655, 21.727], [2.734, 6.656, 21.922], [1.619, 4.907, 22.214], [5.344, 6.494, 19.626], [4.16, 8.181, 19.854], [10.365, 3.162, 19.674], [9.452, 6.653, 23.309], [5.496, 4.91, 23.686], [6.388, 7.085, 17.915], [8.882, 4.672, 16.345], [0.246, 8.409, 23.676], [6.263, 9.911, 17.82], [4.11, 4.856, 19.968], [1.619, 8.407, 22.206], [9.111, 7.158, 17.534], [8.304, 4.907, 23.738], [3.994, 0.514, 16.49], [0.245, 4.902, 23.684], [9.438, 4.903, 19.43], [9.129, 10.053, 17.704], [2.744, 8.277, 18.493], [2.438, 1.409, 18.153], [1.386, 4.865, 20.136], [6.868, 8.402, 22.208], [7.088, 2.954, 18.125], [2.732, 3.159, 21.926], [6.077, 1.382, 20.056], [5.928, 10.641, 14.707], [1.125, 10.169, 17.877], [0.207, 3.149, 21.728], [5.576, 3.301, 19.504], [7.986, 6.653, 21.916], [6.68, 8.485, 20.059], [5.453, 3.165, 21.726], [6.869, 1.407, 22.208], [2.732, 10.158, 21.914], [10.407, 10.212, 19.627], [5.495, 1.408, 23.675], [8.464, 6.778, 15.74], [5.289, 10.06, 19.671], [8.306, 8.4, 23.735], [9.303, 8.429, 19.758], [7.981, 3.159, 21.921], [3.055, 8.411, 23.733], [9.4, 1.43, 19.676], [4.202, 3.158, 23.312], [1.381, 8.492, 20.031], [1.616, 1.407, 22.208], [6.651, 2.793, 15.242], [3.055, 1.405, 23.734], [3.495, 10.344, 18.907], [0.204, 10.158, 21.722], [5.496, 8.407, 23.679], [7.832, 8.551, 18.318], [5.603, 1.979, 13.586], [3.055, 4.91, 23.743], [4.204, 6.657, 23.312], [10.395, 6.627, 19.527], [5.455, 10.153, 21.719], [3.808, 6.405, 18.078], [5.389, 4.666, 17.44], [6.642, 4.951, 20.105], [0.211, 6.652, 21.729], [3.768, 2.835, 18.524], [0.246, 1.402, 23.682], [7.978, 10.154, 21.926], [3.874, 2.312, 14.577], [7.38, 0.617, 12.878], [5.09, 6.382, 16.566], [10.345, 10.737, 16.534], [10.238, 3.535, 15.775], [2.325, 5.6, 14.614], [5.326, 9.677, 16.225], [7.0, 3.926, 16.578], [1.448, 1.364, 19.991], [3.961, 5.616, 15.31], [6.954, 9.35, 13.661], [10.38, 9.722, 15.054], [3.232, 8.611, 13.687], [9.606, 3.452, 14.095], [7.318, 8.475, 15.531], [9.975, 7.152, 14.466], [4.885, 8.451, 14.411], [2.82, 10.389, 14.189], [6.687, 5.775, 15.612], [1.723, 1.476, 16.075], [1.157, 3.224, 18.088], [1.266, 4.598, 15.674], [1.411, 6.602, 18.214], [8.688, 8.914, 13.182], [9.67, 1.927, 16.402]]}, "run_times": ["melt and quench of 2 cells with the learned potential PET-MAD, 64 runs (169 atoms): 2,472 to 5,498 s each on 4 vCPUs (AMD EPYC, Intel Xeon).", "r²SCAN relaxation, 127 runs (169 atoms): 113 to 826 s each on 16 vCPUs (AMD EPYC, Intel Xeon).", "HSE06 single point, 4 runs (169 atoms): 507 to 950 s each on 16 vCPUs (AMD EPYC, Intel Xeon)."]}